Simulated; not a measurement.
{"formula": "Mg5Te4Se", "space_group": "P3m1", "property": "effective masses", "method": {"name": "r²SCAN+rVV10 without spin–orbit coupling or phonons, as the bare bands' conductivity masses, averaged over each edge's carriers at 300 K", "program": "The DFT code and BoltzTraP2 26.3.1", "known_error": "In our tests against HSE06 with spin–orbit coupling, r²SCAN's mean masses were 8% off for the electrons of 12 semiconductors and 13% off for the holes of nine, which were mostly too light."}, "notes": ["A carrier's mass is the harmonic mean over directions.", "The distance to the next band is the least at one k-point, among the states within 0.1 eV of the edge.", "Spin–orbit coupling on its heavy atoms can change the masses markedly.", "Spin–orbit coupling splits a degenerate valence top, and can make the holes' density-of-states mass lighter.", "Values are capped at 50 mₑ. A heavier mass is only rough, and the interpolation's noise can make it far too light.", "The remaining notes are on the crystal's structure and ground state.", "The gap in r²SCAN+rVV10 is typically 20 to 30% too narrow, by our tests.", "With spin–orbit coupling a gap in r²SCAN+rVV10 is usually too narrow, so it needn't be nearer the real one than the gap without."], "values": {"electron_mass_mₑ": 0.38, "electron_masses_by_direction_mₑ": {"in the ab plane": 0.26, "along c": 4.2}, "electron_density_of_states_mass_mₑ": 0.37, "effective_density_of_conduction_states_at_300_K_per_cm3": 5.6e+18, "conduction_bottom_at": "Γ", "distance_to_the_next_conduction_band_eV": 0.51, "hole_mass_mₑ": 1.5, "hole_masses_by_direction_mₑ": {"in the ab plane": 1.0, "along c": "over 50"}, "hole_density_of_states_mass_mₑ": 1.8, "effective_density_of_valence_states_at_300_K_per_cm3": 6.2e+19, "valence_top_at": "Γ", "distance_to_the_next_valence_band_eV": 0.0}, "structure": {"cell": {"a": 4.49, "c": 36.491}, "sites": [["Mg", "1a", 0, 0, 0], ["Mg", "1a", 0, 0, 0.1911], ["Mg", "1a", 0, 0, 0.3821], ["Mg", "1a", 0, 0, 0.5881], ["Mg", "1a", 0, 0, 0.794], ["Mg", "1b", "1/3", "2/3", 0.0878], ["Mg", "1b", "1/3", "2/3", 0.2788], ["Mg", "1b", "1/3", "2/3", 0.4851], ["Mg", "1b", "1/3", "2/3", 0.691], ["Mg", "1b", "1/3", "2/3", 0.897], ["Te", "1a", 0, 0, 0.1145], ["Te", "1a", 0, 0, 0.3056], ["Te", "1a", 0, 0, 0.5115], ["Te", "1a", 0, 0, 0.7175], ["Te", "1a", 0, 0, 0.9234], ["Te", "1b", "1/3", "2/3", 0.4085], ["Te", "1b", "1/3", "2/3", 0.6145], ["Te", "1b", "1/3", "2/3", 0.8205], ["Se", "1b", "1/3", "2/3", 0.0175], ["Se", "1b", "1/3", "2/3", 0.2086]], "relaxed_in": "r²SCAN+rVV10", "starting_structure": "a calculated one from the Alexandria database"}, "ground_state": {"method": "r²SCAN+rVV10", "program": "dft", "energy_above_hull_meV_per_atom": 19, "magnetic_order": "none"}, "notes_on_the_results": {"notes": ["Holes, whose edge lies at Γ: 1.02 mₑ in the ab plane and 2000 along c, with a harmonic mean of 1.54. Their density-of-states mass, with all bands and valleys, is 1.82 mₑ. Two bands meet at the edge."]}, "run_times": {"this_property": ["r²SCAN+rVV10 single point with band energies, 6 runs (20 atoms, 25 k-points): from 14 s (bands at 19 k-points) to 1.9 min (bands at 320 k-points) on 16 vCPUs (AMD EPYC), summing to 4.6 min.", "r²SCAN+rVV10 single point with band energies (20 atoms, 25 k-points, bands at 1 k-point): 17 s on 4 vCPUs (AMD EPYC).", "BoltzTraP2, band interpolation and Boltzmann transport (20 atoms, 16 bands, 93 irreducible k-points): 11 s on 4 vCPUs (AMD EPYC).", "Together these used 75 vCPU-minutes."]}}